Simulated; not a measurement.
{"fragment": "AlCpCl2", "formula": "AlC5H5Cl2", "abbreviations": {"Cp": "cyclopentadienyl, C5H5"}, "face": "D0₂₃-ZrAl₃(110)", "about": "Part of a network of reactions for the thermal atomic layer deposition of ZrAl3 on itself. The slab was cut from the crystal at rev-vdW-DF2's lattice (a = 4.007, c = 17.296 Å), and is 8.6 Å thick, with its lowest 57% of atoms held and Al outermost. In rev-vdW-DF2 it had the lowest surface energy of 26 endings of 5 low-index faces that aren't polar, each in its smallest cell, at chemical potentials midway between those of the film's equilibria with its two neighbouring solids. In rev-vdW-DF2's tests of this slab with Cl, CO and an adatom, a finer k-mesh than the energies' moved an energy of adsorption by up to 0.03 eV (1.9%), a wider cell (where the site was the same) by 0.01 eV (0.7%), and more held layers by 0.05 eV (3.6%), where the percentages are of those energies' mean size. The film is taken to be this form of the crystal, though it may grow in another, or be amorphous.", "method": "Plane-wave PAW DFT. rev-vdW-DF2 made the structures and vibrations, from starts that learned potentials proposed, and r²SCAN+rVV10, optB88-vdW and RPBE are single points on those structures. optB88-vdW is close kin to rev-vdW-DF2, so their agreement shows little, and RPBE has no dispersion, so it binds large fragments too weakly. A star marks what is adsorbed. Each fragment is alone in its cell on a clean face, where a film that grows is crowded and rough. Energies are electronic, with no zero-point energy unless they say so. The slab is Al66Zr18, with its lowest 48 atoms held, in a cell of 1.47 nm² by 25 Å, with a dipole correction. Its k-mesh is 2×2 shifted for structures and 3×3 shifted for energies, which are extrapolated from a Gaussian smearing of 0.2 eV. Each energy had a search for lower electronic states. rev-vdW-DF2's also tested for a magnet, and the other methods have spin only where it found one. Free molecules and solids were relaxed in rev-vdW-DF2 too, in cells and meshes of their own, and each method has one cutoff for them and the slab. Atoms count as bonded within 1.22 times the sum of their covalent radii plus 0.1 Å, and hollows of different stacking aren't told apart. Wavenumbers are with the slab held still, so by the reduced mass the stretch of a bond to one of its atoms is too low, by up to about half where that atom is much the lighter.", "search": "The learned potential PET-MAD relaxed 112 starts, which were made by docking it at random sites. It then tried 96 changes to the lowest. Another learned potential relaxed 144 more starts. DFT relaxed 5 of the proposed structures.", "known_errors": ["Against 9 binding energies of H, O and small molecules on Ru, Rh and Ir, derived from measurements, the mean absolute error was 0.33 eV (29% of the mean size) in rev-vdW-DF2, 0.49 (43%) in r²SCAN+rVV10, 0.33 (29%) in optB88-vdW and 0.29 (25%) in RPBE. In rev-vdW-DF2, all of them were too strong. RPBE's error is mostly that of NH₃ and two alkanes, which it binds too weakly or not at all. In rev-vdW-DF2, 7 differences between them of over 0.2 eV (0.61 on average) were 25% off, and 100% had the right sign. So rev-vdW-DF2 missed our pass mark (0.2 eV and 25%, with differences under 50% off and 85% right in sign). Trends between faces are barely tested. No measured case had a halogen, a precursor or a large ligand, or was on Mo or a compound.", "In all 26 whole reactions that were checked against tabulated enthalpies (of metal halides, carbonyls and RuO₄), all four methods put the way from the gaseous precursor to the film too far uphill, by a mean 1.6 to 1.9 eV a molecule (47% to 57% of the mean size). Their spread doesn't show this error, and how it's shared among the steps is unknown.", "A random 75 early fragments were searched again, about three times as hard and from another seed. In rev-vdW-DF2 that found a state over 0.1 eV lower (3% of a mean formation energy) in 6 of them, by at most 0.8 eV. The larger ones among them had had about 50 to 65 starts on PET-MAD, where later ones have 112."], "first_starts_that_became_something_else_on_PET-MAD": {"AlCpCl* + Cl*": 22, "Al(Cp)* + 2 Cl*": 2, "Al(cyclo[CCHCHCHCH])Cl2* + H*": 1}, "adsorption_energy_eV": {"reaction": "AlCpCl2(g) → AlCpCl2*", "rev-vdW-DF2": -2.34, "r²SCAN+rVV10": -2.31, "optB88-vdW": -2.33, "RPBE": -1.07, "range": "1.27 eV, 63% of their mean size (0.03 eV without RPBE)", "signs": "agree"}, "formation_energy_eV": {"reaction": "Al(solid) + 5 CH4(g) + 2 HCl(g) → AlCpCl2* + 8.5 H2(g)", "rev-vdW-DF2": 1.31, "r²SCAN+rVV10": 1.9, "optB88-vdW": 1.09, "RPBE": 3.35, "range": "2.26 eV, 118% of their mean size (0.81 eV without RPBE)", "signs": "agree"}, "desorption": {"about": "Whole, by detailed balance with an ideal gas, assuming that every collision sticks with no barrier, on 15 sites a nm². It may react sooner. The adsorbate's atoms vibrate harmonically on a rigid slab, with imaginary modes and those under 50 cm⁻¹ raised to that, which understates the entropy of what is loosely bound.", "°C": [200, 300, 400], "rev-vdW-DF2_zero_point_change_on_adsorbing_eV": -0.02, "free_energy_of_adsorption_at_10_Pa_eV": {"rev-vdW-DF2": [-0.99, -0.72, -0.45], "r²SCAN+rVV10": [-0.96, -0.69, -0.42], "optB88-vdW": [-0.98, -0.71, -0.44], "RPBE": [0.28, 0.55, 0.82]}, "log10_rate_constant_per_s": {"rev-vdW-DF2": [-6.8, -2.6, 0.3], "r²SCAN+rVV10": [-6.5, -2.3, 0.6], "optB88-vdW": [-6.7, -2.5, 0.4], "RPBE": [6.7, 8.6, 9.9], "range": [13.5, 11.2, 9.6], "range_without_RPBE": [0.3, 0.3, 0.3]}}, "in_rev-vdW-DF2": {"bonded": "Al to 2 Al and 1 Zr; Cl to 1 Al (×2)", "bonds_to_the_slab_Å": {"Al1–Zr(s)": [2.81], "Al1–Al(s)": [2.83, 2.83], "Cl12–Al(s)": [2.37], "Cl13–Al(s)": [2.37]}, "own_bonds_Å": {"Al1–C2": 2.09, "C2–C4": 1.45, "C4–C6": 1.39, "C6–C8": 1.44, "C2–C10": 1.45, "C8–C10": 1.39, "Al1–Cl12": 2.42, "Al1–Cl13": 2.43}, "bader_charge_e": -1.32, "bader_charges_e": {"Al1": 1.11, "C2": -0.48, "C4": -0.1, "C6": -0.15, "C8": -0.14, "C10": -0.1, "Cl12": -0.87, "Cl13": -0.87}, "work_function_eV": {"clean": 4.21, "with_it": 4.15}, "d_band_centre_of_the_bonded_atoms_when_clean_eV": 1.24, "largest_move_of_a_slab_atom_Å": 0.12, "wavenumbers_cm-1": "43 62 74 75 110 128 130 156 159 162 198 207 258 270 393 580 620 750 763 771 819 825 865 883 974 994 1041 1055 1103 1234 1317 1368 1400 1454 3076 3107 3115 3125 3130", "poses_and_their_eV_above_it_on_the_structures_mesh": [["Al to 2 Al and 1 Zr; Cl to 1 Al (×2)", 0.0], ["Al to 4 Al and 1 Zr; Cl to 1 Al (×2)", 0.04], ["Al to 3 Al and 1 Zr; Cl to 1 Al (×2)", 0.24], ["Al to 4 Al and 1 Zr; Cl to 1 Al (×2)", 0.34]], "structure_Å": "Al1 0.00 0.00 1.39; C2 -0.89 0.90 3.05; H3 -0.33 0.34 3.81; C4 -0.65 2.29 2.75; H5 0.29 2.82 2.92; C6 -1.83 2.84 2.25; H7 -1.99 3.88 1.98; C8 -2.85 1.82 2.25; H9 -3.89 1.97 1.98; C10 -2.29 0.65 2.76; H11 -2.81 -0.30 2.94; Cl12 -0.13 -2.23 2.32; Cl13 2.24 0.16 2.32; Zr(s) -0.09 0.08 -1.41; Al(s) 2.45 -0.40 0.03; Al(s) 0.43 -2.45 0.03"}, "run_times": ["a search for a fragment's poses with the learned potential PET-MAD (97 atoms): 692 s on 16 vCPUs (Intel Xeon).", "relaxations with a learned potential, and not DFT (97 atoms): 33 s on one shared H100.", "rev-vdW-DF2 relaxation of a slab, 6 runs (84 to 97 atoms): 34 to 693 s each on 16 vCPUs (AMD EPYC, Intel Xeon).", "rev-vdW-DF2 single point on a slab, with a search for lower electronic states, 4 runs (84 to 97 atoms): 63 to 526 s each on 16 vCPUs (AMD EPYC, Intel Xeon).", "r²SCAN+rVV10 single point on a slab, with a search for lower electronic states, 2 runs (84 to 97 atoms): 99 to 119 s each on 16 vCPUs (AMD EPYC).", "optB88-vdW single point on a slab, with a search for lower electronic states, 2 runs (84 to 97 atoms): 56 to 86 s each on 16 vCPUs (AMD EPYC, Intel Xeon).", "RPBE single point on a slab, with a search for lower electronic states, 2 runs (84 to 97 atoms): 31 to 58 s each on 16 vCPUs (AMD EPYC, Intel Xeon).", "rev-vdW-DF2 force constants of an adsorbate by finite differences in the DFT code, 3 runs (97 atoms): 302 to 1,243 s each on 16 vCPUs (AMD EPYC, Intel Xeon)."]}